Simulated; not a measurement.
{"formula": "GaAs", "space_group": "F-43m", "property": "point defect", "of": {"defect": "Sr on Ga's site"}, "method": {"name": "DD-RSH-CAM supercell at one k-point, with the atoms relaxed from where r²SCAN left them after a search in PBEsol, and corrected for its size, with r²SCAN's changes of energy in a larger supercell of 128 atoms", "program": "VASP 6.6.1, with our DFT code for the band gap and the permittivities, and pydefect 0.10.1 for the correction", "known_error": "Four deep acceptors' levels were 0.4 to 1.2 eV deeper than measured; those tests had no larger supercell and no relaxation in the hybrid. This method failed a later check on impurities of many sorts, though it would have passed without the cases in Ge. It missed 6 of 24 measured levels, and we allowed at most a fifth. With each missed one put at a band edge, it was off by 19% of the gap on average, and a guess of mid-gap by 28%. That leaves out 82 more, which it hadn't settled or hadn't been run for. Of the 17 in hosts other than Ge it missed 3, and was off by 14%, against that guess's 25%."}, "notes": ["Charges from +1 to −1 were calculated, in a supercell of 54 atoms whose images lie 12.0 Å apart. There, at one mean-value k-point, away from Γ, VASP relaxed nine defect structures with PBEsol, and then, with r²SCAN, the best at each charge that the defect held. A relaxation stops, often at its first step in the second functional, once it is predicted to gain under 4 meV more in the first or 8 meV in the second, and that gain is counted. One that runs out of steps may have up to 50 meV left. The size correction (after Kumagai and Oba) uses a static permittivity of 13.6."], "caution": "Some of these results are doubtful; see the notes after them.", "values": {"host_band_gap_eV": 1.53, "stable_charges": [1, 0, -1], "transition_levels": [{"charges": "+1/0", "above_valence_band_eV": 0.26, "below_conduction_band_eV": 1.27}, {"charges": "0/-1", "above_valence_band_eV": 0.56, "below_conduction_band_eV": 0.97}], "capture_of_a_carrier": {"charge_before": 0, "captures": "electron", "zero_phonon_line_eV": 0.97, "relaxation_energy_eV": 0.41, "mean_phonon_energy_meV": 17, "huang_rhys_factor": 23.8, "classical_barrier_to_nonradiative_capture_eV": 0.19, "emission_peak_if_radiative_eV": 0.56, "emission_width_at_300_K_eV": 0.35}}, "structure": {"cell": {"a": 5.666}, "sites": [["Ga", "4a", 0, 0, 0], ["As", "4c", 0.25, 0.25, 0.25]], "relaxed_in": "r²SCAN", "starting_structure": "a measured one from the Crystallography Open Database"}, "ground_state": {"method": "r²SCAN", "program": "our DFT code", "energy_above_hull_meV_per_atom": 0, "magnetic_order": "none"}, "notes_on_the_results": {"notes": ["VASP then relaxed the perfect cell and four of the defect's structures in DD-RSH-CAM, on the same lattice. The perfect cell's atoms hardly moved. The valence-band top is the perfect cell's highest level, moved by r²SCAN's step from its k-point to the true top, and the gap of 1.5 eV is DD-RSH-CAM's by our DFT code. DD-RSH-CAM's share of exact exchange falls from 100% at short range to 9% at long range, which is the inverse of the crystal's electronic permittivity, and is half way between at 0.4 Å.", "With r²SCAN, VASP also relaxed the states that are stable or nearly so in a larger supercell, of 128 atoms whose images lie 16.0 Å apart, and corrected them likewise. That changed their energies by +0.71 eV at +1, +0.17 eV at 0 and −0.14 eV at −1. DD-RSH-CAM wasn't run in that cell, and its energies at those charges are given the same changes. A still larger cell might move a level by up to as much again, either way.", "As the Fermi level rises through the gap, the defect's charge goes from +1 to 0, then −1. (+1/0) lies 0.26 eV above the valence-band top and 1.27 eV below the conduction-band bottom. (0/−1) lies 0.56 eV above the valence-band top and 0.97 eV below the conduction-band bottom.", "Counting from the valence-band top, the study from r²SCAN's energies, in HSE06's gap of 1.4 eV, has (+1/0) unsettled at 0.05 eV; (0/−1) at 0.50 eV. That puts (0/−1) 0.85 eV below HSE06's conduction-band bottom. That study's energy at a charge of 0 isn't plain r²SCAN's, whose self-interaction tends to spread a carrier. The trapped hole's energy is taken from its orbital, as calculated in the same structure without that carrier.", "At a charge of −1, it has 4 As at 2.80 to 2.89 Å and 2 Ga at 3.39 Å, where Ga had 4 As at 2.45 Å, and lies 0.9 Å off the site, and one As atom has moved 1.3 Å away from the defect's site. At a charge of 0, with one unpaired electron and 68% of the atoms' spin on three As, it has 4 As at 2.79 to 2.93 Å, where Ga had 4 As at 2.45 Å, and lies 1.0 Å off the site, and one As atom has moved 1.0 Å away from the defect's site. At a charge of +1, it has 6 As at 2.89 to 3.40 Å and 4 Ga at 3.44 to 3.47 Å, where Ga had 4 As at 2.45 Å, and lies 1.2 Å off the site, and 2 As atoms have moved 0.8 to 1.0 Å away from the defect's site.", "The defect's own relaxation in DD-RSH-CAM gained 0.03 eV at +1, 0.01 eV at 0 and 0.01 eV at −1. With self-interaction taken out, the study in r²SCAN traps a hole 0.50 eV from the valence-band top, at a charge of 0. Methods can differ by half an eV or more on such a carrier, even on one structure.", "At a charge of 0 the defect can capture an electron from the conduction-band bottom, which frees 0.97 eV. The atoms then move, by 7.4 amu^½ Å in mass-weighted distance, and give 0.41 eV to phonons, so the emission peaks at 0.56 eV. Of that relaxation, 0.03 eV is the correction for the cell's size, mostly for the ions' polarisation beyond it. The motion and its forces are only those within the cell. By the forces that set off that motion, the phonons' mean energy is 17 meV, and so the Huang–Rhys factor is 24. That makes the band 0.20 eV wide at half its height in the cold, and 0.35 eV at 300 K. The two states' parabolas cross 0.19 eV up, which is the classical barrier to capture without light. Any error in DD-RSH-CAM's gap passes into these energies. Stiff modes rule the phonons' mean energy, so the Huang–Rhys factor is a lower bound. This hybrid's light wasn't checked against measurement.", "This Sr has no valence electron left to give once the defect's charge is −1, so at +1 the further holes are on the host's atoms. At a charge of +1 the larger supercell changed the energy by far more than is usual, so the two cells may have relaxed to different structures, and the energies and levels there are less sure. Only the nearest neighbours are listed, so longer bonds may be left out.", "The functionals r²SCAN, HSE06 and DD-RSH-CAM agree that this defect can turn positive (a donor level) or negative (an acceptor level), and that it is stable at a charge of +1, 0 and −1. A level counts here however deep it is, and needn't dope the crystal. Of the levels that can be compared, (0/−1) differs most: r²SCAN, HSE06 and DD-RSH-CAM put it 37%, 36% and 37% of the way up their gaps, and differ by 1% of the gap. Levels that aren't settled in r²SCAN are left out of this comparison, and the functionals may differ more on those. These results aren't independent: each hybrid starts from r²SCAN's structures and spins and tries no other charge, and r²SCAN takes HSE06's band edges.", "Across a series of dopants on Ga's site in this crystal, r²SCAN, HSE06 and DD-RSH-CAM mostly agree on the trend of the levels that all three give as values. Among 19 dopants, 142 pairs of those levels have the same charges and lie at least 5% of the gap apart in some functional, and all three put 128 of these pairs in the same order. That leaves out any level that one of them doesn't settle, on which they may agree less. On whether a dopant can turn positive, negative, both or neither anywhere in the gap, they agree for 26 of the 29 whose stable charges all three give.", "The remaining notes are on the crystal's structure and ground state.", "At its size, the gap in r²SCAN is typically 20 to 40% too narrow, by our tests, and can be under half the real one."]}, "run_times": {"this_property": ["Our DFT code, r²SCAN DFPT permittivity and Born charges with their ground state (2 atoms, 8×8×8 k-mesh, further k-points of its own for the field's response): 8 s on 4 vCPUs (Intel Xeon).", "Our DFT code, RPA@r²SCAN dielectric matrix at one q-point with its ground state (2 atoms, 2×2×2 k-mesh, 408 empty bands, 150 eV screening cutoff): 3 s on 4 vCPUs (Intel Xeon).", "Our DFT code, DD-RSH-CAM single point (2 atoms, 7×7×7 k-mesh): 7 s on 16 vCPUs (Intel Xeon).", "Our DFT code, DD-RSH-CAM's screened stand-in single point with band energies (2 atoms, 7×7×7 k-mesh, bands at 1 k-point): 9 s on 16 vCPUs (Intel Xeon).", "Our DFT code, r²SCAN single point (2 atoms, 6×6×6 k-mesh): 3 s on 4 vCPUs (AMD EPYC).", "Our DFT code, HSE06 single point with band energies (2 atoms, 7×7×7 k-mesh, bands at 1 k-point): 8 s on 16 vCPUs (AMD EPYC).", "Our DFT code, r²SCAN single point with band energies (2 atoms, 7×7×7 k-mesh, bands at 4 k-points): 4 s on 4 vCPUs (AMD EPYC).", "Our DFT code, r²SCAN DFPT Γ-point phonons, permittivity and Born charges with their ground state (2 atoms, 8×8×8 k-mesh, further k-points of its own for the field's response): 16 s on 4 vCPUs (Intel Xeon).", "pydefect, finite-size charge corrections, 20 runs: 2 to 3 s each on 4 vCPUs, summing to 43 s.", "Its runs, timed or not, include those on the perfect crystal, and the semilocal search for the defect's structures."]}}